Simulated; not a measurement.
{"formula": "Ti2NbPt", "space_group": "Ama2", "property": "relaxed structure and formation energy", "method": {"name": "r²SCAN", "program": "dft", "known_error": "On alloys and other crystals with few anions or none in our tests, it missed measured formation enthalpies by 0.05 eV per atom and volumes by 1.5% on average. Its competing phases and elements may have used one too. Put on one zero, their energies agreed within 0.13 meV per atom in nine of ten, but about one magnetic run in fifty ended in another state."}, "notes": ["A learned potential took the relaxation's first steps, and DFT finished it. No distortion of lower symmetry was looked for, except any that an order of spins or orbitals brings, so the crystal may be unstable against one.", "The values with spin–orbit coupling rest on a further run, with no atom moved and the spins started along c. All the others leave it out.", "The hull is built from a list of measured and predicted phases of these elements, in the same method. Most of those were relaxed by a learned potential and then loosely by DFT, which in a few left the potential's cell as it was.", "In our tests the cohesive energies of 22 transition metals missed by 0.4 eV per atom on average, and a compound carries its elements' errors in proportion.", "The states at the Fermi level are averaged over about 0.1 eV.", "A label such as Ti1 counts that element's sites, in the structure's order.", "The formation energy is relative to ω-Ti (lower in r²SCAN than its usual form), bcc Nb and fcc Pt.", "Our list of phases has no other structure of this formula, so none was compared."], "caution": "Some of these results are doubtful; see the notes after them.", "structure": {"cell": {"a": 5.122, "b": 7.149, "c": 7.136}, "sites": [["Ti", "4a", 0, 0, 0], ["Ti", "4b", 0.25, 0.1232, 0.3698], ["Nb", "4b", 0.25, 0.3731, 0.1201], ["Pt", "4b", 0.25, 0.2505, 0.7463]], "relaxed_in": "r²SCAN", "before_relaxation": {"source": "a calculated one from the Open Quantum Materials Database", "space_group": "Ama2", "cell": {"a": 5.071, "b": 7.183, "c": 7.173}, "sites": [["Ti", "4a", 0, 0, 0], ["Ti", "4b", 0.25, 0.1233, 0.3701], ["Nb", "4b", 0.25, 0.3729, 0.1206], ["Pt", "4b", 0.25, 0.2515, 0.747]]}}, "values": {"formation_energy_eV_per_atom": -0.653, "energy_above_hull_meV_per_atom": 0, "cohesive_energy_eV_per_atom": 6.02, "band_gap_eV": 0.0, "states_at_fermi_level_per_eV_per_atom": 0.59, "unenhanced_sommerfeld_coefficient_mJ_per_K2_per_mol_of_atoms": 1.39, "density_g_per_cm3": 9.75, "volume_Å3_per_atom": 16.33, "magnetic_order": "antiferromagnetic", "kind_of_order_is_decided_in_this_method": true, "net_moment_μB_per_formula_unit": 0.0, "formation_energy_with_spin_orbit_eV_per_atom": -0.66, "band_gap_with_spin_orbit_eV": 0.0, "states_at_fermi_level_with_spin_orbit_per_eV_per_atom": 0.74, "dimensions_of_bonding": 3, "is_polar": true, "nearest_neighbours_Å": {"Ti–Nb": 2.52, "Ti–Ti": 2.56, "Ti–Pt": 2.81}, "neighbours": {"Ti1": "6 Ti (2 at 2.56, 2 at 3.06 and 2 at 3.12 Å), 4 Pt (2 at 2.81 and 2 at 2.85 Å) and 4 Nb (2 at 3.08 and 2 at 3.13 Å)", "Ti2": "4 Nb (1 at 2.52, 1 at 2.53 and 2 at 3.12 Å), 4 Pt (1 at 2.81, 1 at 2.84 and 2 at 2.85 Å) and 6 Ti (2 at 3.06, 2 at 3.11 and 2 at 3.12 Å)", "Nb": "8 Ti (2 at 2.52 to 2.53 and 6 at 3.08 to 3.13 Å), 4 Pt (1 at 2.81, 1 at 2.84 and 2 at 2.86 Å) and 2 Nb at 3.14 Å", "Pt": "8 Ti (3 at 2.81, 1 at 2.84 and 4 at 2.85 Å) and 4 Nb (1 at 2.81, 1 at 2.84 and 2 at 2.86 Å) [icosahedron]"}, "lowest_mixture_of_other_formulas": [{"formula": "Ti3Nb3Pt2", "space_group": "R32", "share_of_atoms": 0.5, "formation_energy_eV_per_atom": -0.625, "structure_is_from": "OQMD"}, {"formula": "Ti5NbPt2", "space_group": "P-4m2", "share_of_atoms": 0.5, "formation_energy_eV_per_atom": -0.676, "structure_is_from": "OQMD"}], "energy_above_that_mixture_meV_per_atom": -2}, "notes_on_the_results": {"notes": ["The relaxed crystal is itself among the listed phases, one from OQMD.", "DFT often gives a metal weak moments that the real one lacks, so this one's may not be real.", "Spin–orbit coupling's change in the states at the Fermi level is so large that it may come from a sharp peak in the density of states, and is then unreliable.", "Spin–orbit coupling takes its largest spin moment from 0.37 to 0.15 μB."]}, "run_times": {"relaxation_and_ground_state": ["The learned potential PET-MAD, first guess at the structure, which DFT may not use (8 atoms): 8 s on 4 vCPUs (AMD EPYC).", "r²SCAN single point, 6 runs (8 atoms): from 12 s (320 k-points, light settings) to 44 s (384 k-points, spin-polarised, light settings) on 4 vCPUs (AMD EPYC), summing to 3.3 min.", "r²SCAN single point, 14 runs (spin-polarised): from 15 s (8 atoms, 320 k-points, light settings) to 97 s (16 atoms, 384 k-points) on 16 vCPUs (AMD EPYC), summing to 8.8 min.", "r²SCAN relaxation, 7 runs: from 12 s (8 atoms, 288 k-points, 5 steps) to 2.1 min (16 atoms, 384 k-points, spin-polarised, 3 steps) on 16 vCPUs (AMD EPYC), summing to 7.2 min.", "r²SCAN single point with band energies (16 atoms, 384 k-points, bands at 174 k-points, spin-polarised): 88 s on 16 vCPUs (AMD EPYC).", "r²SCAN single point with density of states (16 atoms, 64 k-points, 512-point k-mesh for the density of states, spin-polarised): 27 s on 16 vCPUs (AMD EPYC).", "r²SCAN+SOC single point with density of states (16 atoms, 64 k-points, 512-point k-mesh for the density of states): 8.8 min on 16 vCPUs (AMD EPYC).", "Together these used 7.3 vCPU-hours."]}}